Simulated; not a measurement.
{"material": "amorphous Sb₁₇Se₇₃S₁₀", "nominal_atomic_percent": {"S": 10.0, "Sb": 17.0, "Se": 73.0}, "how_its_cells_were_made": "A learned potential (a NEP) cooled 6 melts of about 100 atoms (starting temperature 1200 K) at 0.7 K/ps, under 0.3 GPa, and another, PET-MAD, annealed them. VASP, in r²SCAN+rVV10 without spin, then relaxed each glass's atoms and volume at 0 K. The melts were cooled under a load, which was chosen to bring six trial glasses near their measured densities. So fast a quench leaves more disorder than a real glass has, and the composition may really crystallise or unmix.", "cell": "Number 4 of 6. One cell's values scatter about the glass's.", "atoms_in_the_cell": {"S": 10, "Sb": 18, "Se": 75}, "structure": {"method": "A learned potential's quench, last relaxed in r²SCAN+rVV10 by our DFT code.", "cubic_cell_side_angstrom": 14.533, "positions_angstrom": {"S": [[5.2, 3.54, 2.29], [4.65, 7.39, 12.23], [3.84, 5.73, 5.2], [5.7, 13.9, 5.94], [7.36, 3.28, 8.57], [7.31, 9.69, 0.57], [8.4, 8.42, 4.27], [1.1, 12.32, 4.47], [2.64, 2.87, 12.5], [7.02, 4.65, 5.36]], "Sb": [[4.3, 1.36, 0.33], [5.25, 4.38, 7.06], [7.65, 1.51, 11.2], [7.33, 12.85, 7.5], [9.14, 12.23, 11.89], [6.13, 1.72, 3.72], [5.91, 8.6, 4.54], [4.42, 11.96, 5.07], [8.96, 4.05, 6.83], [5.81, 11.46, 14.19], [12.26, 2.17, 12.05], [1.24, 9.63, 10.28], [2.48, 6.21, 9.17], [2.99, 3.47, 3.48], [1.96, 0.96, 11.03], [5.2, 5.31, 13.51], [7.52, 5.54, 9.89], [0.71, 3.02, 14.09]], "Se": [[13.4, 7.82, 6.59], [10.48, 6.41, 4.95], [1.01, 5.63, 2.54], [11.95, 6.42, 13.27], [7.7, 7.9, 11.21], [2.55, 6.89, 11.72], [2.58, 11.25, 0.95], [5.27, 10.58, 7.38], [12.48, 11.9, 0.32], [13.4, 12.28, 10.99], [12.83, 11.36, 5.94], [3.45, 11.03, 10.76], [9.21, 10.79, 0.55], [2.3, 8.58, 8.16], [3.76, 9.83, 13.98], [5.7, 0.04, 10.2], [13.78, 4.24, 12.29], [1.47, 14.49, 7.39], [9.81, 8.65, 10.51], [3.99, 12.08, 8.75], [7.05, 0.28, 13.49], [14.36, 5.85, 9.48], [0.15, 7.92, 2.75], [8.95, 12.64, 2.1], [9.05, 11.57, 5.99], [12.43, 10.39, 12.04], [7.38, 6.17, 1.95], [1.35, 8.63, 4.6], [10.09, 14.37, 1.03], [9.61, 10.87, 9.69], [11.65, 7.94, 1.66], [11.95, 2.71, 4.66], [13.81, 10.06, 13.89], [4.0, 1.44, 9.39], [14.05, 0.34, 6.2], [11.22, 2.83, 0.24], [11.72, 11.47, 3.91], [10.94, 5.9, 2.71], [3.99, 1.88, 5.21], [14.04, 0.75, 13.31], [6.18, 10.98, 3.46], [9.46, 6.19, 8.17], [1.04, 3.54, 5.79], [3.64, 13.85, 13.22], [13.17, 12.67, 2.35], [9.79, 2.24, 3.87], [12.38, 13.43, 7.01], [6.7, 11.39, 11.72], [1.78, 5.7, 6.02], [9.44, 0.07, 4.63], [1.67, 12.84, 14.02], [5.31, 14.29, 2.15], [10.4, 8.03, 14.25], [1.88, 5.41, 0.39], [8.63, 9.27, 6.3], [13.45, 1.92, 3.05], [11.07, 5.87, 11.18], [9.39, 14.31, 10.27], [13.05, 1.58, 9.51], [13.04, 3.6, 1.38], [13.25, 7.82, 8.96], [1.96, 1.53, 1.65], [1.86, 12.17, 6.53], [8.98, 0.38, 6.95], [5.66, 6.64, 8.3], [14.43, 11.47, 9.03], [3.28, 9.61, 3.71], [9.39, 4.26, 11.49], [7.55, 6.27, 14.13], [0.64, 2.52, 9.29], [2.77, 13.45, 3.5], [5.66, 4.09, 11.31], [8.4, 1.46, 0.46], [12.6, 5.76, 5.88], [5.29, 7.13, 2.41]]}}, "density": {"method": "The volume that VASP's r²SCAN+rVV10 gave after the learned potential's quench.", "known_error": "It was about 4% under the measured density in 32 chalcogenide glasses and films.", "g_per_cm3": 4.56}, "thermal_conductivity": {"method": "Calculated by the harmonic theory of Allen and Feldman, in r²SCAN+rVV10 without spin, by our plane-wave PAW DFT code. That relaxed the cell's atoms again at its volume, to 0.003 eV/Å, and found its force constants by perturbation theory, at 300 eV and Γ. They were interpolated to 4×4×4 wavevectors. The long-ranged forces of the Born charges are left out in this cell, where the filled and empty levels at that k-point, which may be a defect's, lie within 0.5 eV, and the levels there are smeared by 0.05 eV. A mode's diffusivity sums its couplings to the others by the heat flux, and we gave that sum's delta function a Gaussian's standard deviation of 0.34 meV, which is four spacings of the lower half of the modes. The modes have Bose–Einstein statistics, and the structure is frozen at every temperature. Anharmonicity, the long free paths of sound waves, any electrons' heat and a film's interfaces are left out.", "known_error": "It usually reads low, and it failed its check on changes. For about 35 chalcogenide glasses and films at room temperature, it gave a median of about 0.75 of the measured value, and 0.6 to 1.15 for eight in ten. Most bulk selenides read about 0.7, as did Ge₂Sb₂Te₅, the best-measured film, while one laboratory's films and two Te-rich glasses mostly read high. It followed the changes among bulk Ge–Ga–Se glasses, but among like tellurides it did worse than assuming none. Other temperatures are unchecked, and many such glasses soften or crystallise below 600 K.", "at_300_k_w_per_m_k": 0.136, "along_x_y_and_z_at_300_k_w_per_m_k": [0.133, 0.119, 0.155], "by_temperature_w_per_m_k": {"100 K": 0.126, "150 K": 0.132, "200 K": 0.134, "250 K": 0.135, "300 K": 0.136, "400 K": 0.136, "500 K": 0.137, "600 K": 0.137}}, "run_times": ["r²SCAN+rVV10 relaxation, perturbation theory and Allen–Feldman sums in our DFT code (103 atoms): 1,024 s on 16 vCPUs (AMD EPYC)."]}